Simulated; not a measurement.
{"formula": "Cd4BeS5", "space_group": "I-4", "property": "point defect", "of": {"defect": "Tm on Cd's site"}, "method": {"name": "r²SCAN supercell at one k-point, searched from several starting structures in PBEsol, corrected for its size, and set against HSE06's band edges, with the 4f electrons of Tm held in the core, as many as Tm³⁺ has", "program": "VASP 6.6.1, with our DFT code for the band edges and the permittivity, and pydefect 0.10.1 for the correction", "known_error": "This sort of defect wasn't checked systematically, but donors' levels deeper than 0.1 eV were 0.4 eV from measured ones on average, and anion vacancies' 0.6 eV; any level at which the 4f shell of Tm gains or loses an electron is missing, and so is any charge that needs one; formation energies were 0.5 eV off for Schottky and Frenkel pairs, nearly all in halides, and a like calculation of neutral oxygen vacancies was 0.8 eV off."}, "notes": ["Charges from +1 to −1 were calculated, in a supercell of 50 atoms whose images lie 10.6 Å apart. There, at one mean-value k-point, away from Γ, VASP relaxed ten defect structures with PBEsol, and then, with r²SCAN, the best at each charge that the defect held. A relaxation stops, often at its first step in the second functional, once it is predicted to gain under 4 meV more in the first or 8 meV in the second, and that gain is counted. One that runs out of steps may have up to 50 meV left. The size correction (after Kumagai and Oba) uses a static permittivity of 9.1.", "Only the nearest neighbours are listed, so longer bonds may be left out.", "The remaining notes are on the crystal's structure and ground state.", "The gap in r²SCAN is typically 20 to 30% too narrow, by our tests."], "caution": "Some of these results are doubtful; see the notes after them.", "structure": {"cell": {"a": 8.922, "c": 5.691}, "sites": [["Cd", "8g", 0.1045, 0.2902, 0.4999], ["Be", "2a", 0, 0, 0], ["S", "2c", 0, 0.5, 0.25], ["S", "8g", 0.0837, 0.8217, 0.786]], "relaxed_in": "r²SCAN", "starting_structure": "a calculated one, made by putting other elements into a structure from the Materials Project or the Crystallography Open Database and relaxing it with the learned potential PET-OMat"}, "values": {"stable_charges": null, "transition_levels": null, "formation_energy_with_fermi_level_at_valence_band_top_eV": null, "formation_energy_with_fermi_level_in_mid_gap_eV": null}, "ground_state": {"method": "r²SCAN", "program": "our DFT code", "energy_above_hull_meV_per_atom": 25, "magnetic_order": "none"}, "notes_on_the_results": {"notes": ["The band edges are HSE06's, by our DFT code, 2.6 eV apart. Aligned by the mean electrostatic potential, HSE06's valence-band top lies 0.39 eV below r²SCAN's, and its conduction-band bottom 0.17 eV above r²SCAN's, whose gap is 2.04 eV with the supercell's settings. Unless it is said below, a deep level stays put while those edges move, so its depth changes by that edge's shift.", "The defect's levels aren't settled, since at a charge of −1 the whole cell rearranged. Started from the same rearrangement, the perfect supercell gains nothing that matters in PBEsol, so the rearrangement is the defect's own, and reaches too far for this cell.", "The study goes on without counting those runs of the defect, so none of the numbers below is settled. That leaves no calculated state at a charge of −1, though one there may be stable. It may lie far lower, so any formation energy below may be far too high, and any charge beyond those that were calculated is a guess. As the Fermi level rises through the gap, the defect's charge goes from +1 to 0. (+1/0) is shallow: no deeper state of its electron was found, and a hydrogen-like model with a calculated band mass of 0.2 free-electron masses binds it by roughly 0.033 eV.", "At a charge of +1, it has 4 S at 2.55 to 2.58 Å, where Cd had 4 S at 2.54 Å.", "Formation energy, not settled: 0.47 eV with the Fermi level in mid-gap (−0.83 eV at the valence-band top and 1.74 eV at the conduction-band bottom), under the conditions of growth that favour the defect most, with chemical potentials, counted from the elements at 0 K, of −3.66 eV for Tm and 0.00 eV for Cd, in equilibrium with elemental Cd, solid CdS from the Materials Project and solid Tm₂CdS₄ from the Materials Project. Where the energy is below zero, the defect would form until it had moved the Fermi level. These energies put the crystal 25 meV per atom above its competing phases of other formulas, which is within the functional's error, so it is taken as level with them, which narrows the chemical potentials' range or fixes them.", "At a charge of −1 at least one starting structure didn't settle, or rearranged the whole cell, and is left out. The 4f electrons of Tm are held in the core, so any band edge, level or trapping that they would bring is left out. At a charge of −1 the extra electrons spread widely from each of the search's usual starting structures that settled in PBEsol, whose conduction band lies too low. So four distorted starting structures were relaxed again at a k-point where that band lies 0.87 eV higher. The lowest structure that kept those electrons localised is the best at that charge back at the usual k-point, but its distortion reaches too far for this cell. A DX centre isn't ruled out.", "These further numbers aren't settled. A state at a charge of −1 isn't counted, since the whole cell rearranged. If it is counted, then by r²SCAN's own states, at +1 and −1, the uncounted state at a charge of −1 misses being stable by 0.61 eV."]}, "run_times": {"this_property": ["Our DFT code, r²SCAN single point (10 atoms, 45 k-points): 7 s on 4 vCPUs (Intel Xeon 6975P-C).", "Our DFT code, HSE06 single point (10 atoms, 45 k-points): 35 s on 16 vCPUs (AMD EPYC).", "Our DFT code, r²SCAN single point with band energies (10 atoms, 5×5×5 k-mesh, bands at 4 k-points): 13 s on 4 vCPUs (AMD EPYC).", "Our DFT code, r²SCAN DFPT Γ-point phonons, permittivity and Born charges with their ground state (10 atoms, 81 k-points, further k-points of its own for the field's response): 49 s on 16 vCPUs (AMD EPYC).", "pydefect, finite-size charge corrections, 11 runs: 2 to 3 s each on 4 vCPUs, summing to 31 s.", "Its runs, timed or not, include those on the perfect crystal, and any on an element, but not those behind its hull of competing phases."]}}